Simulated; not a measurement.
{"reaction": "Te(OMe)2 + NH3 → Te(NH2)(OMe) + MeOH", "what": "Exchange of OMe in dimethoxotellurium with NH3, in the gas", "ligands": {"OMe": "methoxo", "NH2": "amido"}, "about": "Each species is calculated as one uncharged molecule in vacuum, in its lowest form found, whatever its form in a real solid, liquid or vapour. Molecules are chosen to fill series, and some have never been made.", "series": ["Exchange of OMe in M(OMe)2 with NH3, in the gas", "Exchange of X in TeX2 with NH3, in the gas"], "method": {"program": "The DFT code, in Gaussian basis sets, with all electrons and scalar relativity (X2C).", "structures": "Shapes, conformers and spins were searched with the learned potential OrbMol-v2. The lowest few of each spin were then relaxed in PBE0-D3(BJ), which also gave the harmonic vibrations. That used x2c-TZVPPall on C and H, and the energies' basis on other atoms.", "energies": "Single points on those structures, each with a search for lower electronic states, in x2c-TZVPPall (quadruple zeta from K on) with added diffuse functions, and with no counterpoise correction. Open shells are unrestricted, and so is a singlet where that lowers it. Each species has the spin that is lowest in ωB97M-V, which is the main method. ωB97M(2) is a double hybrid.", "CCSD(T)": "On restricted Hartree–Fock orbitals, in x2c-TZVPPall, plus MP2's change on going to x2c-QZVPPall with added diffuse functions. Hf to Hg instead have cc-pwCVTZ-PP and cc-pwCVQZ-PP, with core potentials. The valence is correlated, with any shells just under it, and the rest is frozen. It isn't extrapolated to a complete basis.", "thermal_terms": "An ideal gas at 1 bar, of rigid rotors with PBE0-D3(BJ)'s unscaled harmonic vibrations. The entropy of modes under about 100 cm⁻¹ is damped by Grimme's formula. Only one conformer counts, so entropies and free energies of floppy molecules are rough. All the methods share these terms, and the spin–orbit shift.", "charges_and_bond_orders": "Intrinsic charges and spin populations come from the DFT code's own form of intrinsic atomic orbitals, and bond orders are Wiberg–Mayer indices in similar orbitals.", "spin_orbit_coupling": "Its shift is that of self-consistent two-component PBE0, in a triple-zeta basis with spin–orbit core potentials on heavy atoms. A light degenerate radical has its first-order lowering instead, and a free F, Cl or Br atom has its hydride's shift plus that lowering (an atom's from the DFT code's built-in PBE atom)."}, "check_against_measurements": "This reaction counts as unchecked, as the check had too few cases like it. On 30 measured exchange enthalpies (nearly all the mean, per ligand, of replacing all of a centre's halides, methyls or hydrides with HF or water), ωB97M-V is off by a mean of 5 kJ/mol (11%), and passes the marks that were set beforehand.", "check_of_the_search": "Of 139 random reactions that were searched again, with 2.5 times the effort and other random starts, 0 of 263 species and 2 of 32 saddles came out over 4 kJ/mol lower. The largest fall in a barrier was 41 kJ/mol (13%). The reaction enthalpies moved by a mean of 0.1 kJ/mol (0.04%). That leaves out 1 whose repeat hadn't ended.", "products_less_reactants": {"enthalpy_at_298_K_kJ_per_mol": {"ωB97M-V": 5.2, "PBE0-D3(BJ)": 1.8, "r²SCAN-D4": 8.6, "ωB97M(2)": 8.2, "CCSD(T)": 6.7}, "agreement": "The 5 values leave its sign open, as at least one is within 4 kJ/mol of zero. They span 7 kJ/mol, or 132% of ωB97M-V's.", "its_parts_kJ_per_mol": {"ωB97M-V electronic energy": 3.7, "spin–orbit shift": 0.9, "PBE0-D3(BJ) zero-point energy": 3.0, "heating to 298 K": -2.4}, "PBE0-D3(BJ)_entropy_at_298_K_J_per_mol_K": 20, "ωB97M-V_Gibbs_energy_at_1_bar_kJ_per_mol": {"298 K": -1, "500 K": -6, "700 K": -11}, "D3(BJ)_dispersion's_part_of_PBE0's_value_kJ_per_mol": 1.8}, "barrier": {"path": "One step, in the reactant's spin, in which one molecule of the co-reactant binds to the centre, and passes a hydrogen to the leaving ligand's donor atom. No other mechanism was searched, and one may be faster. Any complex of the two reactants isn't calculated here. Where a Lewis acid meets a base such as NH3 or H2O, the barrier from their complex can be higher by 100 kJ/mol or more.", "search": "It's the lowest found in 24 tries with the learned potential OrbMol-v2, refined in PBE0-D3(BJ). Only the potential's own saddle, which lies close by, was followed downhill to both sides. ", "check_against_measurements": "This kind of step is unchecked, as the check had no such case. A check on 9 measured activation energies (of β-hydride elimination from alkyls of B, Al and Ga, and of the decay of SiH4, Si2H6 and GeH4) missed its marks, as only 5 gave a saddle in PBE0. With ωB97M-V added for such saddles, 9 of the same cases give one, and ωB97M-V is off by a mean of 10 kJ/mol (6.3%), and most on Si2H6, whose saddle lies under its products. Its changes between like molecules are 83% off, and too few are clear for a verdict.", "from_the_separate_reactants_to_the_saddle_without_tunnelling": {"enthalpy_at_298_K_kJ_per_mol": {"ωB97M-V": 72.5, "PBE0-D3(BJ)": 59.5, "r²SCAN-D4": 55.4, "ωB97M(2)": 75.8, "CCSD(T)": 73.9}, "agreement": "The 5 values agree on its sign. They span 20 kJ/mol, or 28% of ωB97M-V's.", "its_parts_kJ_per_mol": {"ωB97M-V electronic energy": 75.9, "spin–orbit shift": -0.4, "PBE0-D3(BJ) zero-point energy": 2.9, "heating to 298 K": -5.9}, "PBE0-D3(BJ)_entropy_at_298_K_J_per_mol_K": -159, "ωB97M-V_Gibbs_energy_at_1_bar_kJ_per_mol": {"298 K": 120, "500 K": 152, "700 K": 182}, "D3(BJ)_dispersion's_part_of_PBE0's_value_kJ_per_mol": -9.6}, "saddle_in_PBE0-D3(BJ)": {"imaginary_wavenumber_cm⁻¹": 248, "breaking": [{"bond": "N–H", "length_Å": 1.485, "order": 0.3}, {"bond": "Te–O", "length_Å": 2.234, "order": 0.39}], "forming": [{"bond": "O–H", "length_Å": 1.06, "order": 0.55}, {"bond": "Te–N", "length_Å": 2.214, "order": 0.63}], "moving_hydrogen's_intrinsic_charge_e": 0.36, "centre's_intrinsic_charge_e": 0.76, "atoms_Å": "Te 0.000 0.000 0.000; C -2.524 -0.780 -1.313; O -1.163 -1.105 -1.216; H -2.690 0.098 -1.951; H -2.973 -0.572 -0.333; H -3.047 -1.630 -1.761; C 0.087 1.027 -2.981; O -0.338 1.424 -1.688; H -0.407 0.088 -3.226; H 1.170 0.876 -3.009; H -0.200 1.798 -3.698; N 1.067 1.932 0.164; H 0.364 2.002 -1.142; H 2.068 1.811 0.238; H 0.746 2.501 0.936"}}, "rates": {"method": "Transition-state theory for this one path, with no tunnelling or recrossing, for a free precursor molecule in 100 Pa of the co-reactant. It's capped where the step or its reverse would outrun the collisions of hard spheres 5 Å across. Where the two bind by over about 90 kJ/mol, most of the precursor can be held as their complex, and reacts more slowly than this. It's the forward rate alone, in the high-pressure limit, so a small molecule at a reactor's pressure can be far slower, and a surface far faster. The rates aren't checked against measurements, and an error of 10 kJ/mol changes one 8-fold at 300 °C. The methods share their entropies, whose error can be tenfold too, and isn't in the spread.", "200 °C": {"log10_of_the_rate_per_s": {"ωB97M-V": -6.3, "PBE0-D3(BJ)": -4.8, "r²SCAN-D4": -4.4, "ωB97M(2)": -6.6, "CCSD(T)": -6.4}, "spread_across_methods_in_powers_of_ten": 2.3, "in_ωB97M-V": {"set_by": "the saddle", "ΔH_kJ_per_mol": 73, "log10_of_the_prefactor_of_exp(−ΔH/RT)_per_s": 1.7}}, "300 °C": {"log10_of_the_rate_per_s": {"ωB97M-V": -4.8, "PBE0-D3(BJ)": -3.6, "r²SCAN-D4": -3.2, "ωB97M(2)": -5.1, "CCSD(T)": -4.9}, "spread_across_methods_in_powers_of_ten": 1.9, "in_ωB97M-V": {"set_by": "the saddle", "ΔH_kJ_per_mol": 73, "log10_of_the_prefactor_of_exp(−ΔH/RT)_per_s": 1.9}}, "400 °C": {"log10_of_the_rate_per_s": {"ωB97M-V": -3.7, "PBE0-D3(BJ)": -2.7, "r²SCAN-D4": -2.4, "ωB97M(2)": -3.9, "CCSD(T)": -3.8}, "spread_across_methods_in_powers_of_ten": 1.6, "in_ωB97M-V": {"set_by": "the saddle", "ΔH_kJ_per_mol": 74, "log10_of_the_prefactor_of_exp(−ΔH/RT)_per_s": 2.0}}}, "species": [{"species": "Te(OMe)2", "name": "dimethoxotellurium", "formula": "C2H6O2Te", "spin": "singlet", "starts_relaxed": {"by the learned potential": 32, "by DFT, until clearly higher": 1}, "in_PBE0-D3(BJ)": {"bonds_to_the_centre": [{"ligand": "OMe", "count": 2, "distances_Å": {"Te–O": 1.944}, "bond_order": 0.82, "relaxed_force_constant_N_per_m": 327, "ligand's_intrinsic_charge_e": -0.42}], "angles_degrees": {"O–Te–O": [97]}, "centre's_charge_e": {"intrinsic": 0.84, "Bader": 1.12}, "dipole_moment_D": 0.07, "highest_filled_level_eV": -6.07, "orbital_gap_eV": 4.54, "zero_point_energy_kJ_per_mol": 218.9, "entropy_at_298_K_J_per_mol_K": 367, "strongest_harmonic_infrared_bands_[cm⁻¹,km/mol]": [[571, 82], [1065, 208], [1080, 86], [3022, 120], [3095, 50]], "atoms_Å": "Te 0.000 0.000 0.000; C -2.836 -0.543 0.036; O -1.583 -1.063 -0.377; H -3.078 0.382 -0.494; H -2.859 -0.350 1.113; H -3.587 -1.297 -0.207; C 0.017 0.970 -2.720; O -0.262 1.343 -1.381; H -0.657 0.180 -3.063; H 1.050 0.630 -2.838; H -0.139 1.858 -3.334"}}, {"species": "NH3", "name": "ammonia", "formula": "H3N", "smiles": "N", "spin": "singlet"}, {"species": "Te(NH2)(OMe)", "name": "amido(methoxo)tellurium", "formula": "CH5NOTe", "spin": "singlet", "starts_relaxed": {"by the learned potential": 32, "by DFT, until clearly higher": 1}, "in_PBE0-D3(BJ)": {"bonds_to_the_centre": [{"ligand": "NH2", "count": 1, "distances_Å": {"Te–N": 1.98}, "bond_order": 0.99, "relaxed_force_constant_N_per_m": 274, "ligand's_intrinsic_charge_e": -0.28}, {"ligand": "OMe", "count": 1, "distances_Å": {"Te–O": 1.964}, "bond_order": 0.76, "relaxed_force_constant_N_per_m": 301, "ligand's_intrinsic_charge_e": -0.45}], "angles_degrees": {"N–Te–O": [102]}, "centre's_charge_e": {"intrinsic": 0.73, "Bader": 1.03}, "dipole_moment_D": 1.54, "highest_filled_level_eV": -6.07, "orbital_gap_eV": 5.03, "zero_point_energy_kJ_per_mol": 177.3, "entropy_at_298_K_J_per_mol_K": 341, "strongest_harmonic_infrared_bands_[cm⁻¹,km/mol]": [[467, 190], [560, 54], [1084, 146], [3005, 67], [3685, 37]], "atoms_Å": "Te 0.000 0.000 0.000; N 1.125 -0.976 1.305; H 0.715 -1.144 2.210; H 2.080 -0.658 1.380; C -0.949 2.030 1.841; O -0.062 1.807 0.767; H -1.977 1.743 1.593; H -0.644 1.484 2.741; H -0.925 3.099 2.065"}}, {"species": "MeOH", "name": "methanol", "formula": "CH4O", "smiles": "CO", "spin": "singlet"}], "run_times": ["search over shapes, conformers and spins, with the learned potential OrbMol-v2, 4 runs (4 to 11 atoms): 11 to 45 s each on 4 vCPUs (AMD EPYC).", "PBE0-D3(BJ) relaxations and vibrations, in the DFT code, 4 runs (4 to 11 atoms): 7 to 134 s each on 4 vCPUs (AMD EPYC).", "single points in four functionals, with PBE0's charges and bond orders, in the DFT code, 4 runs (4 to 11 atoms): 15 to 120 s each on 4 vCPUs (AMD EPYC).", "PBE0 single points without and with spin–orbit coupling, in the DFT code, 5 runs (4 to 15 atoms): 3 to 24 s each on 4 vCPUs (AMD EPYC, Intel Xeon).", "CCSD(T) in a triple-zeta basis, and MP2 in a quadruple-zeta one, in the DFT code, 2 runs (11 to 15 atoms): 50 to 137 s each on 16 vCPUs (AMD EPYC).", "CCSD(T) in a triple-zeta basis, and MP2 in a quadruple-zeta one, in the DFT code, 2 runs (4 to 6 atoms): 3 to 5 s each on 4 vCPUs (AMD EPYC).", "CCSD(T) in a triple-zeta basis, and MP2 in a quadruple-zeta one, in the DFT code (9 atoms): 44 s on 8 vCPUs (AMD EPYC).", "search for the saddle point, with the learned potential OrbMol-v2 (15 atoms): 199 s on 4 vCPUs (AMD EPYC).", "PBE0-D3(BJ) saddle search and vibrations, in the DFT code (15 atoms): 121 s on 8 vCPUs (AMD EPYC).", "single points in four functionals, with PBE0's charges and bond orders, in the DFT code (15 atoms): 143 s on 8 vCPUs (AMD EPYC)."]}